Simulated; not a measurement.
{"step": "RhF2* + H* → RhF* + HF*", "face": "RhAl(110)", "about": "Part of a network of reactions for the thermal atomic layer deposition of RhAl on itself. The slab was cut from the crystal at rev-vdW-DF2's lattice (a = 2.990 Å), and is 6.4 Å thick, with its lowest 50% of atoms held and Al and Rh outermost. In rev-vdW-DF2 it had the lowest surface energy of 8 endings of 5 low-index faces that aren't polar, each in its smallest cell, at chemical potentials midway between those of the film's equilibria with its two neighbouring solids. In rev-vdW-DF2's tests of this slab with Cl, CO and an adatom, a finer k-mesh than the energies' moved an energy of adsorption by up to 0.04 eV (2.3%), a wider cell (where the site was the same) by 0.009 eV (0.5%), and more held layers by 0.06 eV (3.7%), where the percentages are of those energies' mean size.", "method": "Plane-wave PAW DFT in our DFT code. rev-vdW-DF2 made the structures and vibrations, from starts that learned potentials proposed, and r²SCAN+rVV10, optB88-vdW and RPBE are single points on those structures. optB88-vdW is close kin to rev-vdW-DF2, so their agreement shows little, and RPBE has no dispersion, so it binds large fragments too weakly. A star marks what is adsorbed. Each fragment is alone in its cell on a clean face, where a film that grows is crowded and rough. Energies are electronic, with no zero-point energy unless they say so. The slab is Al32Rh32, with its lowest 32 atoms held, in a cell of 1.01 nm² by 22.5 Å, with a dipole correction. Its k-mesh is 2×2 shifted for structures and 3×3 for energies, which are extrapolated from a Gaussian smearing of 0.2 eV. Each energy had a search for lower electronic states. rev-vdW-DF2's also tested for a magnet, and the other methods have spin only where it found one. Wavenumbers are with the slab held still, so by the reduced mass the stretch of a bond to one of its atoms is too low, by up to about half where that atom is much the lighter. Reactants and products are each at their lowest found, and apart, from runs that aren't among those timed here. Atoms count as bonded within 1.22 times the sum of their covalent radii plus 0.1 Å, and hollows of different stacking aren't told apart.", "search": "The learned potential PET-MAD began 36 scans and 80 guesses with the bonds half made, and refined the lowest. Another learned potential climbed from 32 copies of the lowest tops. A second search began from a low pose of RhF2* that DFT had relaxed. DFT tried 3 of the lowest paths, and a lower one may exist. Moves between sites and conformers are taken to be faster than the step. One calculator jumped between all these structures, which is the likely cause of any warning on its trajectory's energy.", "known_errors": ["Against 15 barriers of small molecules on Ru, Rh, Ir and NiAl, derived from measurements (three are those of functionals that match molecular beams, one of them RPBE), the mean absolute error was 0.41 eV (46% of the mean size) in rev-vdW-DF2, 0.50 (55%) in r²SCAN+rVV10, 0.35 (39%) in optB88-vdW and 0.16 (18%) in RPBE. On average rev-vdW-DF2 put the 7 from the gas 0.56 eV (77%) too low, the 5 splittings on the surface 0.29 eV (31%) too low and the 3 recombinations 0.28 eV (22%) too high. In rev-vdW-DF2, 29 differences between them of over 0.2 eV (0.87 on average) were 58% off, and 86% had the right sign. So rev-vdW-DF2 missed our pass mark (0.2 eV and 25%, with differences under 50% off and 85% right in sign). RPBE met it. Trends between faces are barely tested. No measured case had a halogen, a precursor or a large ligand, or was on Mo or a silicide.", "In all 26 whole reactions that were checked against tabulated enthalpies (of metal halides, carbonyls and RuO₄), all four methods put the way from the gaseous precursor to the film too far uphill, by a mean 1.6 to 1.9 eV a molecule (47% to 57% of the mean size). Their spread doesn't show this error, and how it's shared among the steps is unknown.", "A random 162 steps were searched again on PET-MAD alone, about three times as hard and from another seed. In rev-vdW-DF2 its top was over 0.1 eV lower (about 14% of a typical barrier) in 24, and that much higher in 11. Only 10 of the lower ones were converged saddles that lead to the products, and those were at most 0.5 eV lower.", "As a test of the program alone, VASP made r²SCAN+rVV10 single points on the same structures for 1099 steps of smaller fragments without spin. Its barriers differed from our DFT code's by a mean 0.004 eV (0.6% of their mean size), and by at most 0.03."], "outcome": "On the lowest proposed path DFT couldn't converge this step's saddle, so the barrier is only an estimate, which may be too high or too low. The top is no stationary point: DFT relaxed it with its reacting coordinates held where PET-MAD's path was highest, and with springs on any other bond within the adsorbate that was about to part. ", "reaction_energy_eV": {"rev-vdW-DF2": 1.25, "r²SCAN+rVV10": 1.47, "optB88-vdW": 1.33, "RPBE": 0.87, "range": "0.60 eV, 49% of their mean size (0.22 eV without RPBE)", "signs": "agree"}, "in_rev-vdW-DF2": {"apart": {"RhF2*": "Rh to 2 Al and 2 Rh; F to 1 Al (×2)", "H*": "H to 1 Al and 2 Rh", "RhF*": "Rh to 2 Al and 2 Rh", "HF*": "no bond to the slab"}, "at_the_top": {"bonds_to_the_slab_Å": {"Rh1–Al(s)": [2.28, 2.35], "Rh1–Rh(s)": [2.66, 2.83], "F2–Al(s)": [1.79], "F3–Al(s)": [1.99]}, "own_bonds_Å": {"Rh1–F2": 2.28, "F3–H4": 1.09}, "bader_charge_e": -1.89, "bader_charges_e": {"Rh1": -0.74, "F2": -0.83, "F3": -0.79, "H4": 0.47}, "work_function_eV": {"clean": 5.05, "with_it": 5.24}, "d_band_centre_of_the_bonded_atoms_when_clean_eV": -1.61, "largest_move_of_a_slab_atom_Å": 0.46, "wavenumbers_cm-1": "347i 24 74 92 129 167 178 187 447 495 580 1422"}}, "notes": ["Past the top further bonds part, to give Rh* + HF* + F*, so the path doesn't end at the equation's products, and any backward rate follows only from detailed balance."], "run_times": ["a search for a fragment's poses with the learned potential PET-MAD (67 atoms): 298 s on 16 vCPUs (AMD EPYC).", "a search for a step's saddles with the learned potential PET-MAD, 2 runs (68 atoms): 1,921 to 3,005 s each on 16 vCPUs (Intel Xeon).", "rev-vdW-DF2 search for a saddle and its ends in our DFT code, with the learned potential PET-MAD choosing the steps, 2 runs (68 atoms): 2,097 to 2,820 s each on 16 vCPUs (AMD EPYC, Intel Xeon).", "rev-vdW-DF2 relaxation of a slab in our DFT code (64 atoms): 21 s on 16 vCPUs (AMD EPYC).", "rev-vdW-DF2 single point on a slab in our DFT code, with a search for lower electronic states, 3 runs (64 to 68 atoms): 12 to 210 s each on 16 vCPUs (AMD EPYC).", "r²SCAN+rVV10 single point on a slab in our DFT code, with a search for lower electronic states, 2 runs (64 to 68 atoms): 55 to 119 s each on 16 vCPUs (AMD EPYC).", "optB88-vdW single point on a slab in our DFT code, with a search for lower electronic states, 2 runs (64 to 68 atoms): 19 to 29 s each on 16 vCPUs (AMD EPYC).", "RPBE single point on a slab in our DFT code, with a search for lower electronic states, 2 runs (64 to 68 atoms): 16 to 49 s each on 16 vCPUs (AMD EPYC, Intel Xeon).", "searches for saddles and their ends with a learned potential, and not DFT (68 atoms): 26 s on one shared H100.", "rev-vdW-DF2 force constants of an adsorbate by finite differences in our DFT code (68 atoms): 274 s on 16 vCPUs (Intel Xeon)."]}